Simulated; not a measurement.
{"title": "Ga (adatom) + Ge (top layer) → Ga (top layer) + Ge (adatom), on Ge(001)-2×1, with its path", "sort": "an adatom's exchange into the top layer", "process": "epitaxy on Ge from the vapour, or its doping, pretreatment or contamination", "equation": "Ga (adatom) + Ge (top layer) → Ga (top layer) + Ge (adatom)", "surface": "Ge(001)-2×1: rows of dimers, eight to a cell. It is clean. Before the step it holds one adatom, in the lowest place that was found outside the top layer. The displaced atom ends wherever the lowest path that was found leaves it, which needn't be its own lowest place.", "series": [{"series": "an adatom's exchange into the top layer, as the dopant changes (crystal: Ge; face: (001)-2×1; cover: none)", "what_changes": "the dopant", "here": "Ga"}, {"series": "an adatom's exchange into the top layer, as the crystal changes (dopant: Ga; face: (001)-2×1; cover: none)", "what_changes": "the crystal", "here": "Ge"}], "method": {"slab": "The slab has 7 atomic layers, and was built at the bulk's r²SCAN+rVV10 lattice constants. Its lowest two layers are held, as is the underside's ending of H. The top's reconstruction and cover were chosen, and weren't tested against others. For this record DFT relaxed all but the 64 held atoms of the slab's 145 (GaGe₁₁₂H₃₂), in a periodic cell of 16.00 by 16.00 Å at 90° (2.56 nm²) that is 25 Å high.", "dft": "Plane-wave PAW DFT in our DFT code, with a cutoff of 510 eV (around which the plane waves fade out), the single k-point (0.25, 0.25), Gaussian smearing of 0.02 eV and a dipole correction. Structures were converged on r²SCAN+rVV10's own forces, to 0.03 eV/Å unless a doubt says otherwise, by our optimiser, in which a learned potential only chooses the next point. Each energy is then a single point with a search for lower electronic states, magnetic ones included. The values in HSE06-D3(BJ), rev-vdW-DF2 and RPBE are such single points on r²SCAN+rVV10's structures, and not those methods' own minima or saddles. RPBE has no dispersion term, so can put a state that dispersion binds, as it does a large adsorbed molecule, far too high.", "search": "Paths were searched with the potential PET-MAD (PET-MAD-S 1.6, learned from r²SCAN without spin), with D3(BJ) added. It relaxed 32 chains of images to 8 given ends, and found 31 paths, repeats included. DFT's path ran on past the finished exchange, to an end that was little or no lower, and that tail is left out. 6 of the lowest paths were then tried in DFT. The record gives one that runs downhill from the gas if there is one, and otherwise the lowest, preferring those without side reactions. Each saddle has a negative curvature in DFT, and was followed down on both sides. A lower path, or another reaction altogether, may exist.", "zero_point_terms": "They are harmonic, from the vibrations of 6 atoms at and around the reacting bonds, with all the others held. Each is for r²SCAN+rVV10's own states, and needn't suit a method whose value is between others.", "warnings": "The optimiser's points go through the program's interface for dynamics, which can warn of a trajectory's energy whenever the search jumps to an unrelated structure. A real change of electronic state at a given structure shows against its single point, and is then listed as a doubt."}, "known_errors": ["This sort of step hasn't been checked against measurements. Where 17 of our saddles' energies from the gas were set against experiments, mostly for small molecules on silicon and metals, r²SCAN+rVV10 was off by 0.38 eV on average (70% of their mean size), and too low in 16. On the same structures the error was 0.30 eV (55%) in rev-vdW-DF2, 0.28 eV (51%) in RPBE.", "In 94 random steps of this kind, a second search with two to four times the tries found a path more than 0.1 eV lower, or one with no barrier, in 6, where barriers averaged 1.0 eV. Six slower ones hadn't ended, and neither search can find a mechanism that wasn't among its routes.", "On our structures, mostly of non-metals, VASP's single points repeated 133 of r²SCAN+rVV10's barriers to 0.008 eV on average (1% of their mean size), and 159 reaction energies to 0.012 eV (1%). A finer k-mesh moved such values by under 0.01 eV on average (under 1%), and by 0.17 eV at most.", "Energies are electronic ones, extrapolated to no smearing, with no zero-point, thermal or entropy terms and no spin–orbit coupling. They hold for this slab and coverage, and the slab's size wasn't varied for this case."], "reacting_bonds": {"site_and_mechanism": "the Ga adatom takes a top Ge atom's place, and pushes it out onto the surface"}, "outcome": "Two saddles were found on the path.", "values": [{"quantity": "barrier", "definition": "The energy of saddle 1 less that of the surface before the step. It's the path's largest rise from a minimum to a later saddle.", "eV": {"r²SCAN+rVV10": 0.86, "HSE06-D3(BJ)": 0.93, "rev-vdW-DF2": 0.7, "RPBE": 0.73}, "agreement": "The slab's 3 methods with dispersion span 0.23 eV, or 27% of r²SCAN+rVV10's value.", "zero_point_term_to_add_eV": {"r²SCAN+rVV10": -0.01}}, {"quantity": "reverse barrier", "definition": "The energy of saddle 1 less that of the path's end. It's the largest such rise on the way back from the path's end.", "eV": {"r²SCAN+rVV10": 0.5, "HSE06-D3(BJ)": 0.56, "rev-vdW-DF2": 0.33, "RPBE": 0.37}, "agreement": "The slab's 3 methods with dispersion span 0.23 eV, or 46% of r²SCAN+rVV10's value.", "zero_point_term_to_add_eV": {"r²SCAN+rVV10": -0.01}}, {"quantity": "reaction energy", "definition": "The energy of the path's end less that of the surface before the step. It's negative where the step releases energy. The product is the minimum in which this path ends, and may not be the lowest.", "eV": {"r²SCAN+rVV10": 0.36, "HSE06-D3(BJ)": 0.37, "rev-vdW-DF2": 0.37, "RPBE": 0.36}, "agreement": "The slab's 3 methods with dispersion agree on the sign, and span 0.01 eV, or 3% of r²SCAN+rVV10's value. RPBE, without dispersion, has the same sign as r²SCAN+rVV10.", "zero_point_term_to_add_eV": {"r²SCAN+rVV10": 0.0}}, {"quantity": "reaction energy to the lowest product found", "definition": "The same equation's energy, to the lowest product found, which DFT relaxed from a like state that this or another case had reached on the same face. This case's series take this value. In it Ge11 is bonded to Ge12, Ge8 and Ge24; Ga145 is bonded to Ge23, Ge27 and Ge12.", "eV": {"r²SCAN+rVV10": 0.03, "HSE06-D3(BJ)": 0.07, "rev-vdW-DF2": 0.08, "RPBE": 0.11}, "agreement": "The slab's 3 methods with dispersion agree on the sign, and span 0.05 eV."}], "rate_constants": {"about": "log₁₀ of rates in s⁻¹ over one saddle at one site, by harmonic transition-state theory. Each takes its method's energies, and r²SCAN+rVV10's quantum vibrations of the atoms that the zero-point terms cover, with those under 50 cm⁻¹ raised to that. The spread is that of the methods with dispersion. It isn't the whole error, since tunnelling, other paths, anharmonic motion and the other atoms' entropy are left out. None is given where a barrier is too low for the theory, or from a molecule that the method binds by under 3kT. They haven't been checked against measurements, and aren't rates of growth or etching.", "tables": [{"of": "From the surface before the step over saddle 1.", "rates": [{"celsius": 300, "log10_per_second": {"r²SCAN+rVV10": 5.3, "HSE06-D3(BJ)": 4.7, "rev-vdW-DF2": 6.7, "RPBE": 6.4}, "spread_in_decades": 2.0}, {"celsius": 400, "log10_per_second": {"r²SCAN+rVV10": 6.4, "HSE06-D3(BJ)": 5.9, "rev-vdW-DF2": 7.6, "RPBE": 7.4}, "spread_in_decades": 1.7}, {"celsius": 500, "log10_per_second": {"r²SCAN+rVV10": 7.3, "HSE06-D3(BJ)": 6.8, "rev-vdW-DF2": 8.3, "RPBE": 8.1}, "spread_in_decades": 1.5}]}, {"of": "Backwards from the path's end over saddle 1.", "rates": [{"celsius": 300, "log10_per_second": {"r²SCAN+rVV10": 8.3, "HSE06-D3(BJ)": 7.8, "rev-vdW-DF2": 9.7, "RPBE": 9.4}, "spread_in_decades": 1.9}, {"celsius": 400, "log10_per_second": {"r²SCAN+rVV10": 9.0, "HSE06-D3(BJ)": 8.5, "rev-vdW-DF2": 10.2, "RPBE": 9.9}, "spread_in_decades": 1.7}, {"celsius": 500, "log10_per_second": {"r²SCAN+rVV10": 9.4, "HSE06-D3(BJ)": 9.1, "rev-vdW-DF2": 10.5, "RPBE": 10.3}, "spread_in_decades": 1.4}]}]}, "notes": ["Where two minima follow each other on the path, the saddle between them wasn't located. They can differ in conformation or in bonding."], "states": {"about": "All of these are r²SCAN+rVV10's, unless a key names another method. An atom's number is its place in the cell, and a bonded neighbour is any atom within about 1.3 times the sum of the covalent radii, which at a saddle can be a mere contact. Energies count from the surface before the step, with any arriving gas far away. An imaginary wavenumber is from DFT's curvature along a direction that the optimiser's model gave, so its size is a lower limit. Bader's charges are left out where their basins were doubtful, and on a slab with covalent bonds between like atoms, where their signs can mislead. Löwdin's are on another scale, and are too positive by the electrons that their orbitals miss, as their mean shows. Atoms' moments are Hirshfeld's. A slab's gap and edges are those of the whole thin slab at its k-points, surface states and underside included, so they aren't the material's own. Those points omit Γ, so they can overstate even the slab's gap, and serve only to compare states. The dipole is the whole cell's, and is positive where its positive end is on top.", "in_order": [{"state": "the surface before the step", "is": "a minimum", "energy_eV": 0.0, "bonded_neighbours_Å": {"Ge12": "Ge28 2.48, Ge24 2.48, Ge11 2.62, Ga145 2.54", "Ga145": "Ge16 2.54, Ge12 2.54, Ge28 2.90"}, "loewdin_charges_e": {"Ge12": 0.03, "Ga145": 0.2, "mean of all atoms": 0.03}, "moments_muB": {"cell": 1.0, "Ge15": 0.53}, "gap_eV": {"r²SCAN+rVV10": 0.52, "HSE06-D3(BJ)": 0.85}, "band_edges_from_the_vacuum_eV": {"r²SCAN+rVV10": {"highest_filled": -4.85, "lowest_empty": -4.33}, "HSE06-D3(BJ)": {"highest_filled": -4.91, "lowest_empty": -4.06}}, "dipole_e_Å": -0.01}, {"state": "the path's start", "is": "a minimum", "energy_eV": 0.0}, {"state": "intermediate 1", "is": "a minimum", "energy_eV": 0.25, "other_bonds_since_the_reactants": "Ge11–Ga145 formed"}, {"state": "saddle 1", "is": "a saddle", "energy_eV": 0.86, "imaginary_wavenumber_per_cm": 115, "bonded_neighbours_Å": {"Ge12": "Ga145 2.43, Ge24 2.48, Ge28 2.51", "Ga145": "Ge12 2.43, Ge11 2.60, Ge16 2.71, Ge28 2.88"}, "loewdin_charges_e": {"Ge12": -0.03, "Ga145": 0.1, "mean of all atoms": 0.03}, "moments_muB": {"cell": 1.0, "Ge12": 0.38, "Ga145": 0.14}, "gap_eV": {"r²SCAN+rVV10": 0.27, "HSE06-D3(BJ)": 0.48}, "dipole_e_Å": -0.06, "other_bonds_since_the_reactants": "Ge11–Ga145 formed, and Ge11–Ge12 parted"}, {"state": "intermediate 2", "is": "a minimum", "energy_eV": 0.35, "other_bonds_since_the_reactants": "Ge11–Ga145 and Ge24–Ga145 formed, and Ge11–Ge12 and Ge16–Ga145 parted"}, {"state": "saddle 2", "is": "a saddle", "energy_eV": 0.78, "imaginary_wavenumber_per_cm": 70, "bonded_neighbours_Å": {"Ge12": "Ga145 2.43, Ge28 2.49", "Ga145": "Ge12 2.43, Ge11 2.49, Ge24 2.54, Ge28 2.89"}, "loewdin_charges_e": {"Ge12": 0.16, "Ga145": 0.05, "mean of all atoms": 0.03}, "moments_muB": {"cell": 1.0, "Ge12": 0.39, "Ga145": 0.14}, "gap_eV": {"r²SCAN+rVV10": 0.5, "HSE06-D3(BJ)": 0.75}, "dipole_e_Å": -0.11, "other_bonds_since_the_reactants": "Ge11–Ga145 and Ge24–Ga145 formed, and Ge11–Ge12, Ge12–Ge24 and Ge16–Ga145 parted"}, {"state": "the path's end", "is": "a minimum", "energy_eV": 0.36, "bonded_neighbours_Å": {"Ge12": "Ge16 2.51, Ge28 2.57, Ga145 2.59", "Ga145": "Ge24 2.49, Ge11 2.57, Ge12 2.59, Ge28 2.62"}, "loewdin_charges_e": {"Ge12": 0.07, "Ga145": 0.02, "mean of all atoms": 0.03}, "moments_muB": {"cell": 1.0, "Ge12": 0.47}, "gap_eV": {"r²SCAN+rVV10": 0.46, "HSE06-D3(BJ)": 0.77}, "dipole_e_Å": -0.09, "other_bonds_since_the_reactants": "Ge11–Ga145, Ge12–Ge16 and Ge24–Ga145 formed, and Ge11–Ge12, Ge12–Ge24 and Ge16–Ga145 parted"}]}, "structures": {"about": "Positions in Å of the reacting groups and the atoms that hold them, with the vacuum along +z. The slab is periodic in its plane, so two bonded atoms may be printed a cell apart. The minima and saddles are r²SCAN+rVV10's.", "the path's start": "Ge11 8.57 8.04 15.78; Ge12 11.12 8.03 15.17; Ge16 11.17 11.92 15.26; Ge24 11.91 5.90 14.17; Ge28 11.85 9.99 13.84; Ga145 11.74 9.93 16.73", "saddle 1": "Ge11 8.14 8.26 15.80; Ge12 12.24 8.00 15.50; Ge16 11.24 11.80 15.60; Ge24 11.95 5.92 14.18; Ge28 11.89 9.96 13.98; Ga145 10.43 9.34 16.39", "saddle 2": "Ge11 8.26 7.96 15.82; Ge12 12.75 8.95 16.01; Ge16 11.43 11.98 15.71; Ge24 11.90 5.92 14.20; Ge28 11.91 10.17 14.00; Ga145 10.69 7.88 15.28", "the path's end": "Ge11 8.44 7.99 15.85; Ge12 12.26 9.97 16.46; Ge16 11.24 12.02 15.42; Ge24 11.89 6.05 14.22; Ge28 11.95 10.12 13.91; Ga145 10.93 8.11 15.25"}, "run_times": ["relaxations with the learned potential PET-MAD and D3(BJ), 5 runs (145 atoms): 63 to 196 s each on 8 vCPUs (AMD EPYC, Intel Xeon).", "a run of our DFT code that needed more memory, 15 runs (145 atoms): 349 to 890 s each on 16 vCPUs (AMD EPYC).", "r²SCAN+rVV10 relaxation in our DFT code, with the learned potential PET-MAD choosing the steps, 10 runs (145 atoms): 268 to 804 s each on 32 vCPUs (AMD EPYC, Intel Xeon).", "r²SCAN+rVV10 single point in our DFT code, with a search for lower electronic states, 17 runs (145 atoms): 314 to 1,010 s each on 16 vCPUs (AMD EPYC, Intel Xeon).", "search for the step's paths with the learned potential PET-MAD and D3(BJ) (145 atoms): 5,120 s on 16 vCPUs (AMD EPYC).", "r²SCAN+rVV10 search for saddles and their ends in our DFT code, with the learned potential PET-MAD choosing the steps (145 atoms): 15,935 s on 32 vCPUs (AMD EPYC).", "r²SCAN+rVV10 relaxation in our DFT code, with the learned potential PET-MAD choosing the steps (145 atoms): 338 s on 16 vCPUs (AMD EPYC).", "rev-vdW-DF2 single point in our DFT code, with a search for lower electronic states, 2 runs (145 atoms): 208 to 228 s each on 16 vCPUs (AMD EPYC).", "RPBE single point in our DFT code, with a search for lower electronic states, 2 runs (145 atoms): 219 to 237 s each on 16 vCPUs (AMD EPYC).", "HSE06-D3(BJ) single point in our DFT code, with a search for lower electronic states (145 atoms): 40 s on one H100.", "HSE06-D3(BJ) single point in our DFT code, with a search for lower electronic states (145 atoms): 36 s on one H200.", "rev-vdW-DF2 single points on 3 structures in our DFT code, with a search for lower electronic states (145 atoms): 960 s on 16 vCPUs (Intel Xeon).", "RPBE single points on 3 structures in our DFT code, with a search for lower electronic states (145 atoms): 870 s on 16 vCPUs (AMD EPYC).", "HSE06-D3(BJ) single points on 3 structures in our DFT code, with a search for lower electronic states (145 atoms): 106 s on one H200.", "r²SCAN+rVV10 force constants by finite differences in our DFT code, 4 runs (145 atoms): 1,288 to 2,093 s each on 32 vCPUs (AMD EPYC, Intel Xeon)."]}